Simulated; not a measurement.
{"formula": "WMoSe3S", "space_group": "P3m1", "property": "electric field gradients and quadrupole couplings", "method": {"name": "r²SCAN+rVV10", "program": "dft", "known_error": "In our tests on 74 crystals, 83 quadrupole couplings of various elements lay typically 10% from the measured ones, and within 25% four times in five, though small ones can be far off."}, "notes": ["The gradients are for atoms at rest. Vzz is the tensor's principal value of largest size. A coupling is the size of eQVzz/h, for the isotope's tabulated quadrupole moment Q (Stone, IAEA, INDC(NDS)-0833, 2021). A site's number counts its element's sites in the structure's order.", "Spin–orbit coupling is left out, which can move the gradients at and beside W. In our tests it moved some heavy elements' by next to nothing, and Bi's in Bi₂Se₃ by over half.", "We haven't compared a gradient at W1 and W2 with measurement, so the known error doesn't cover it."], "caution": "The crystal's structure or ground state is in some doubt; see the notes after the results.", "values": {"sites": {"W1": {"Vzz_1e21_V_per_m2": -19.4, "asymmetry": 0.0}, "W2": {"Vzz_1e21_V_per_m2": -16.3, "asymmetry": 0.0}, "Mo1": {"Vzz_1e21_V_per_m2": -6.52, "asymmetry": 0.0, "isotope": "95Mo", "quadrupole_coupling_size_MHz": 3.47, "highest_NQR_line_MHz": 1.04}, "Mo2": {"Vzz_1e21_V_per_m2": -6.53, "asymmetry": 0.0, "isotope": "95Mo", "quadrupole_coupling_size_MHz": 3.47, "highest_NQR_line_MHz": 1.04}, "Se1": {"Vzz_1e21_V_per_m2": -7.97, "asymmetry": 0.0}, "Se2": {"Vzz_1e21_V_per_m2": -7.8, "asymmetry": 0.0}, "Se3": {"Vzz_1e21_V_per_m2": -10.1, "asymmetry": 0.0}, "Se4": {"Vzz_1e21_V_per_m2": -10.3, "asymmetry": 0.0}, "Se5": {"Vzz_1e21_V_per_m2": -10.2, "asymmetry": 0.0}, "Se6": {"Vzz_1e21_V_per_m2": -10.1, "asymmetry": 0.0}, "S1": {"Vzz_1e21_V_per_m2": -5.57, "asymmetry": 0.0, "Vzz_axis": "along c", "isotope": "33S", "quadrupole_coupling_size_MHz": 9.34, "highest_NQR_line_MHz": 4.67}, "S2": {"Vzz_1e21_V_per_m2": -5.55, "asymmetry": 0.0, "Vzz_axis": "along c", "isotope": "33S", "quadrupole_coupling_size_MHz": 9.32, "highest_NQR_line_MHz": 4.66}}}, "structure": {"cell": {"a": 3.267, "c": 25.938}, "sites": [["W", "1a", 0, 0, 0], ["W", "1b", "1/3", "2/3", 0.2461], ["Mo", "1a", 0, 0, 0.5004], ["Mo", "1b", "1/3", "2/3", 0.7541], ["Se", "1a", 0, 0, 0.1815], ["Se", "1a", 0, 0, 0.3108], ["Se", "1a", 0, 0, 0.6897], ["Se", "1a", 0, 0, 0.8185], ["Se", "1b", "1/3", "2/3", 0.4359], ["Se", "1b", "1/3", "2/3", 0.5648], ["S", "1b", "1/3", "2/3", 0.059], ["S", "1b", "1/3", "2/3", 0.941]], "relaxed_in": "r²SCAN+rVV10", "starting_structure": "a calculated one from the Alexandria database"}, "ground_state": {"method": "r²SCAN+rVV10", "program": "dft", "energy_above_hull_meV_per_atom": 11, "magnetic_order": "none"}, "notes_on_the_results": {"notes": ["By Löwdin's projections, S1's p orbital along the axis of Vzz holds 1.56 electrons, and the two across it 1.41 each on average; S2's p orbital along the axis of Vzz holds 1.56 electrons, and the two across it 1.41 each on average. These counts move charge from anions to cations, so they compare only between sites with like neighbours, and to about 0.03 electron. In our tests an imbalance of under 0.2 electron followed the gradient poorly.", "The remaining notes are on the crystal's structure and ground state.", "At its size, the gap in r²SCAN+rVV10 is typically 20 to 40% too narrow, by our tests, and can be under half the real one."]}, "run_times": {"this_property": ["r²SCAN+rVV10 single point with electric field gradients (12 atoms, 225 k-points): 38 s on 4 vCPUs (AMD EPYC).", "r²SCAN+rVV10 single point (12 atoms, 225 k-points): 50 s on 4 vCPUs (AMD EPYC).", "Together these used 5.9 vCPU-minutes."]}}